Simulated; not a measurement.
{"formula": "SrAgP", "space_group": "P6_3/mmc", "property": "lattice thermal conductivity", "of": {"temperature_K": 300}, "method": {"name": "the phonons' Boltzmann equation with three-phonon, four-phonon and isotope scattering, and wave-like tunnelling between branches, on forces from r²SCAN", "program": "The DFT code, phono3py 4.13 and FourPhonon 1.3, with our own scripts for the force constants", "known_error": "In our test of r²SCAN near 300 K on 44 crystals that are bonded in three dimensions, it lay typically 13% above single crystals' measured values and 50% above polycrystals', and one in ten was off by a factor of 2."}, "notes": ["The conductivity is a mean over directions, for the perfect lattice as it is at 0 K, whether or not that survives to this temperature.", "The force constants were fitted to the forces in 92 randomly displaced supercells, with Born charges found by perturbation theory with r²SCAN.", "The strongest bonds set the cubic forces' share, which says little of a loosely held atom.", "The carriers' medians are weighted by the heat that each mode carries, and that of the free path needn't be the product of the other two. These medians follow whichever modes still carry the heat, so more scattering can raise them.", "Branches are counted from the lowest at each wavevector.", "The phonons' mesh has 2,025 wavevectors, and a listed mode's share of the heat is that of all its equivalent wavevectors together. The modes nearest Γ also stand for the longer waves that the mesh misses, so their shares, and those of the lowest frequencies, depend on the mesh. The four-phonon rates are sampled at random, so the lifetime and share of a mode that is scattered mostly that way can be far off.", "Tunnelling between branches is in the conductivity, and is left out of the shares of the heat and of the medians.", "The grains' walls are taken to scatter every phonon. The values by axis within one grain have the bulk crystal's tunnelling.", "Wavevectors q are in the reciprocal axes of the conventional cell."], "values": {"conductivity_W_per_m_K": 3.8, "conductivity_by_axis_W_per_m_K": {"a": 4.0, "b": 4.0, "c": 3.2}, "isotopically_pure_conductivity_W_per_m_K": 3.8, "conductivity_in_100_nm_grains_W_per_m_K": 3.0, "conductivity_by_axis_within_one_100_nm_grain_W_per_m_K": {"a": 3.2, "b": 3.2, "c": 2.5}, "frequency_below_which_heat_is_carried_in_100_nm_grains_cm-1": {"50%": 76, "90%": 145}, "percent_of_heat_by_the_lowest_three_branches_in_100_nm_grains": 45, "lattice_thermal_diffusivity_mm2_per_s": 2.2, "isochoric_heat_capacity_MJ_per_m3_K": 1.69, "heat_carriers": {"median_free_path_nm": 14, "median_speed_km_per_s": 1.8, "median_lifetime_ps": 9.1, "percent_of_heat_capacity_that_carries_half_the_heat": 3.8}, "frequency_below_which_heat_is_carried_cm-1": {"50%": 70, "90%": 134}, "percent_of_heat_by_frequency_cm-1": {"0 to 50": 33, "50 to 100": 44, "100 to 150": 16, "150 to 200": 2, "200 to 250": 0, "250 to 300": 5}, "percent_of_heat_by_branch": {"1": 14, "2": 15, "3": 24, "4": 7, "5": 10, "6": 6, "7 to 18": 23}, "modes_that_carry_the_most_heat": [{"branch": 3, "at": "q = (1/15, 0, 0)", "equivalent_wavevectors": 6, "frequency_cm-1": 29, "speed_km_per_s": 4.9, "lifetime_ps": 32, "percent_of_heat": 3.6}, {"branch": 3, "at": "q = (1/15, 0, 1/9)", "equivalent_wavevectors": 12, "frequency_cm-1": 33, "speed_km_per_s": 4.5, "lifetime_ps": 22, "percent_of_heat": 3.5}, {"branch": 1, "at": "q = (1/15, 0, 1/9)", "equivalent_wavevectors": 12, "frequency_cm-1": 18, "speed_km_per_s": 2.4, "lifetime_ps": 50, "percent_of_heat": 2.2}, {"branch": 3, "at": "q = (0, 0, 1/9)", "equivalent_wavevectors": 2, "frequency_cm-1": 17, "speed_km_per_s": 3.8, "lifetime_ps": 110, "percent_of_heat": 1.9}, {"branch": 2, "at": "q = (1/15, 0, 0)", "equivalent_wavevectors": 6, "frequency_cm-1": 16, "speed_km_per_s": 2.7, "lifetime_ps": 50, "percent_of_heat": 1.6}, {"branch": 2, "at": "q = (1/15, 0, 1/9)", "equivalent_wavevectors": 12, "frequency_cm-1": 20, "speed_km_per_s": 2.6, "lifetime_ps": 30, "percent_of_heat": 1.5}, {"branch": 3, "at": "q = (1/15, 1/15, 1/9)", "equivalent_wavevectors": 12, "frequency_cm-1": 51, "speed_km_per_s": 4.2, "lifetime_ps": 12, "percent_of_heat": 1.3}, {"branch": 1, "at": "q = (1/15, 0, 2/9)", "equivalent_wavevectors": 12, "frequency_cm-1": 26, "speed_km_per_s": 2.3, "lifetime_ps": 36, "percent_of_heat": 1.1}], "heat_capacity_weighted_anharmonic_linewidth_percent_of_frequency": 1.3, "cubic_forces_at_classical_thermal_displacements_percent_of_harmonic": 21, "four_phonon_percent_of_heat_carrying_phonons_scattering": 17, "tunnelling_percent_of_conductivity": 2}, "structure": {"cell": {"a": 4.407, "c": 8.321}, "sites": [["Sr", "2a", 0, 0, 0], ["Ag", "2c", "1/3", "2/3", 0.25], ["P", "2d", "1/3", "2/3", 0.75]], "relaxed_in": "r²SCAN", "starting_structure": "a measured one from the Crystallography Open Database"}, "ground_state": {"method": "r²SCAN", "program": "dft", "energy_above_hull_meV_per_atom": 0, "magnetic_order": "none"}, "notes_on_the_results": {"notes": ["The conductivity would be 26% higher without four-phonon scattering, and 2% lower in the relaxation-time approximation.", "Our own correction for the longest sound waves, which phono3py's mesh samples poorly, gives 7% of the conductivity.", "Tunnelling isn't calculated again for the mean values without four-phonon scattering, with one isotope of each element and in grains, but is held at 0.09 W/(m K).", "By the fitted force constants, the lowest optical mode at Γ is 77 cm⁻¹, moving the atoms mostly perpendicular to c, with 86% of its kinetic energy on Ag and 14% on P; and the lowest mode of the waves that double the cell, at A, is 47 cm⁻¹, moving the atoms mostly perpendicular to c, with 53% of its kinetic energy on Ag, 35% on Sr and 12% on P.", "A separate calculation of its harmonic spectrum, by frozen waves, found no imaginary mode at its own wavevectors.", "The remaining notes are on the crystal's structure and ground state.", "At its size, the gap in r²SCAN is typically 20 to 40% too narrow, by our tests, and can be under half the real one."]}, "run_times": {"this_property": ["Drawing of randomly displaced supercells: 1 s on 4 vCPUs (AMD EPYC).", "r²SCAN single point, 92 runs: from 8 s (18 atoms, 16 k-points) to 36 s (30 atoms, 12 k-points) on 4 vCPUs (AMD EPYC), summing to 31 min.", "r²SCAN single point, 4 runs (30 atoms): from 12 s (16 k-points) to 14 s (18 k-points) on 16 vCPUs (AMD EPYC), summing to 53 s.", "r²SCAN DFPT permittivity and Born charges with their ground state (6 atoms, 405 k-points, further k-points of its own for the field's response): 79 s on 4 vCPUs (Intel Xeon Platinum 8488C).", "phono3py and FourPhonon, phonon Boltzmann transport with three-phonon scattering and randomly sampled four-phonon processes, after a fit of force constants to given forces (6 atoms, 2,025 three-phonon q-points): 2.7 min on 16 vCPUs (AMD EPYC).", "Together these used 3.1 vCPU-hours."]}}